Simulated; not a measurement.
{"formula": "Na2BaPbSb2", "space_group": "Pmc2_1", "property": "electric field gradients and quadrupole couplings", "method": {"name": "r²SCAN+rVV10", "program": "dft", "known_error": "In our tests on 74 crystals, 83 quadrupole couplings of various elements lay typically 10% from the measured ones, and within 25% four times in five, though small ones can be far off."}, "notes": ["The gradients are for atoms at rest. Vzz is the tensor's principal value of largest size. A coupling is the size of eQVzz/h, for the isotope's tabulated quadrupole moment Q (Stone, IAEA, INDC(NDS)-0833, 2021). A site's number counts its element's sites in the structure's order.", "Spin–orbit coupling is left out, which can move the gradients at and beside Pb and Sb. In our tests it moved some heavy elements' by next to nothing, and Bi's in Bi₂Se₃ by over half.", "We haven't compared a gradient at Pb with measurement, so the known error doesn't cover it.", "The remaining notes are on the crystal's structure and ground state.", "The ground state's two gaps alone don't show whether spin–orbit coupling has inverted the bands.", "Without spin–orbit coupling, the gap in r²SCAN+rVV10 of a compound of Pb, Bi or Po can be far wider than the real one, as it is in PbTe and Bi₂Te₃.", "With spin–orbit coupling a gap in r²SCAN+rVV10 is usually too narrow, unless the bands are inverted, so it needn't be nearer the real one than the gap without."], "values": {"sites": {"Na1": {"Vzz_1e21_V_per_m2": -0.4, "asymmetry": 0.77, "isotope": "23Na", "quadrupole_coupling_size_MHz": 0.999, "highest_NQR_line_MHz": 0.546}, "Na2": {"Vzz_1e21_V_per_m2": 0.172, "asymmetry": 0.54, "isotope": "23Na", "quadrupole_coupling_size_MHz": 0.432, "highest_NQR_line_MHz": 0.226}, "Ba": {"Vzz_1e21_V_per_m2": 6.4, "asymmetry": 0.5, "isotope": "137Ba", "quadrupole_coupling_size_MHz": 36.5, "highest_NQR_line_MHz": 19.0}, "Pb": {"Vzz_1e21_V_per_m2": 8.45, "asymmetry": 0.61}, "Sb1": {"Vzz_1e21_V_per_m2": -21.6, "asymmetry": 0.58, "Vzz_axis": "at 83° to its shortest bond (to Pb)", "isotope": "121Sb", "quadrupole_coupling_size_MHz": 284, "highest_NQR_line_MHz": 80.4}, "Sb2": {"Vzz_1e21_V_per_m2": 23.1, "asymmetry": 0.66, "Vzz_axis": "at 15° to its shortest bond (to Pb)", "isotope": "121Sb", "quadrupole_coupling_size_MHz": 303, "highest_NQR_line_MHz": 84.8}}}, "structure": {"cell": {"a": 4.762, "b": 10.309, "c": 8.03}, "sites": [["Na", "2a", 0, 0.1672, 0], ["Na", "2b", 0.5, 0.0691, 0.3135], ["Ba", "2a", 0, 0.4239, 0.3906], ["Pb", "2b", 0.5, 0.2948, 0.7102], ["Sb", "2a", 0, 0.1209, 0.6121], ["Sb", "2b", 0.5, 0.3478, 0.0837]], "relaxed_in": "r²SCAN+rVV10", "starting_structure": "a calculated one from the Alexandria database"}, "ground_state": {"method": "r²SCAN+rVV10", "program": "dft", "energy_above_hull_meV_per_atom": 29, "magnetic_order": "none"}, "notes_on_the_results": {"notes": ["By Löwdin's projections, Sb1's p orbital along the axis of Vzz holds 1.54 electrons, and the two across it 1.24 each on average; Sb2's p orbital along the axis of Vzz holds 1.13 electrons, and the two across it 1.45 each on average. These counts move charge from anions to cations, so they compare only between sites with like neighbours, and to about 0.03 electron. In our tests such counts followed large changes of a gradient, but not always those of about 10%."]}, "run_times": {"this_property": ["r²SCAN+rVV10 single point with electric field gradients (12 atoms, 96 k-points): 64 s on 4 vCPUs (Intel Xeon).", "r²SCAN+rVV10 single point (12 atoms, 96 k-points): 63 s on 4 vCPUs (Intel Xeon).", "Together these used 8.5 vCPU-minutes."]}}